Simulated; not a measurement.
{"formula": "Sr2FeMoO6", "space_group": "I4/m", "property": "relaxed structure and formation energy", "method": {"name": "r²SCAN", "program": "dft", "known_error": "On oxides and halides in our tests, it missed measured formation enthalpies by 0.07 eV per atom and volumes by 1% on average. Its competing phases and elements may have used any of our builds. Put on one zero, their energies agreed within 0.13 meV per atom in nine of ten, but about one magnetic run in fifty ended in another state."}, "notes": ["A learned potential took the relaxation's first steps, and DFT finished it. No distortion of lower symmetry was looked for, except any that an order of spins or orbitals brings, so the crystal may be unstable against one.", "The hull is built from a list of measured and predicted phases of these elements, in the same method. Most of those were relaxed by a learned potential and then loosely by DFT, which in a few left the potential's cell as it was.", "In our tests the cohesive energies of 22 transition metals missed by 0.4 eV per atom on average, and a compound carries its elements' errors in proportion.", "The states at the Fermi level are averaged over about 0.1 eV.", "A label such as O1 counts that element's sites, in the structure's order.", "Without a U, r²SCAN can turn an insulating oxide or halide with moments into a metal.", "r²SCAN can give a metal moments that are too large, or that the real one lacks, and can choose the wrong order."], "caution": "Some of these results are doubtful; see the notes after them.", "values": {"formation_energy_eV_per_atom": -2.595, "energy_above_hull_meV_per_atom": 0, "cohesive_energy_eV_per_atom": 5.69, "band_gap_eV": 0.0, "states_at_fermi_level_per_eV_per_atom": 0.17, "unenhanced_sommerfeld_coefficient_mJ_per_K2_per_mol_of_atoms": 0.4, "density_g_per_cm3": 5.73, "volume_Å3_per_atom": 12.25, "magnetic_order": "ferrimagnetic", "kind_of_order_is_decided_in_this_method": true, "net_moment_μB_per_formula_unit": 4.0, "dimensions_of_bonding": 3, "is_polar": false, "nearest_neighbours_Å": {"Mo–O": 1.94, "Fe–O": 2.02, "Sr–O": 2.63}, "neighbours": {"Sr": "12 O (4 at 2.63, 4 at 2.78 and 4 at 2.96 Å) [SrO₁₂ cuboctahedron]", "Fe": "6 O (4 at 2.02 and 2 at 2.03 Å) [FeO₆ octahedron]", "Mo": "6 O at 1.94 Å [MoO₆ octahedron]", "O1": "1 Mo at 1.94 Å, 1 Fe at 2.03 Å (Mo–O–Fe 180°) and 4 Sr at 2.78 Å", "O2": "1 Mo at 1.94 Å, 1 Fe at 2.02 Å (Mo–O–Fe 166°) and 4 Sr (2 at 2.63 and 2 at 2.96 Å)"}, "shortest_distances_of_other_pairs_Å": {"Sr–Fe": 3.41, "Sr–Mo": 3.41, "Sr–Sr": 3.93, "Fe–Mo": 3.93}, "lowest_mixture_of_other_formulas": [{"formula": "SrMoO4", "space_group": "I4_1/a", "share_of_atoms": 0.6, "formation_energy_eV_per_atom": -2.772, "structure_is_from": "the Materials Project"}, {"formula": "Sr3Fe2O6", "space_group": "I4/mmm", "share_of_atoms": 0.367, "formation_energy_eV_per_atom": -2.52, "structure_is_from": "the Materials Project"}, {"formula": "Fe", "share_of_atoms": 0.033}], "energy_above_that_mixture_meV_per_atom": -8}, "measured": ["Measured at an unlisted temperature, in space group I4/mmm: a = 5.573 Å and c = 7.908 Å (Sae Mulli 43, 341, 2001; COD 1526639). The relaxed volume is 0.2% smaller. The relaxed crystal is less symmetric than the measured one: its cell's shape differs by strains of up to 0.4%, and its atoms are displaced by up to 0.24 Å.", "The measured magnetic order is ferrimagnetic, with small Mo moments opposite to those of Fe, by neutron diffraction, on a powder, for the crystal whose published structure has space group I4/mmm (quoted by Ziese, arXiv:cond-mat/0111263, 2001).", "The measured net moment is 3.8 ± 0.1 μB per formula unit, with Fe on 4.7% of the Mo sites, at 5 K, by SQUID magnetometry, on a polycrystal, for the crystal whose published structure has space group I4/mmm (Yasukawa et al., arXiv:cond-mat/0305679, 2003).", "Another published value of the net moment is about 4 μB per formula unit, at 10 K, by SQUID magnetometry, on a film, for the crystal whose published structure has space group I4/mmm (Westerburg et al., arXiv:cond-mat/0001398, 2000).", "The measured Curie temperature is about 420 K, for the crystal whose published structure has space group I4/mmm (quoted by Ziese, arXiv:cond-mat/0111263, 2001).", "The measured Sommerfeld coefficient is about 11.5 mJ/K² per mole of formula units, from 0.45 to 3 K, from the heat capacity, on a polycrystal, for the crystal whose published structure has space group I4/mmm (Tovar et al., Journal of Magnetism and Magnetic Materials, 2004).", "A real order can be non-collinear, or repeat over a longer distance than any of the few arrangements that are calculated.", "A measured moment includes the orbital part, which a calculation without spin–orbit coupling leaves out.", "Measured on Sr2FeMoO6 (I4/mmm): Sommerfeld coefficient 1.15 mJ/(K² mol of atoms) (roughly, from 0.45 to 3 K, from the heat capacity, on a polycrystal).", "Measured: band gap 0 eV (tetragonal double perovskite, metallic, no gap).", "Measured: density 5714 kg/m³ (tetragonal double perovskite).", "Measured: saturation moment per atom 0.36 μB (low temperature).", "Measured: saturation moment per atom 0.36 μB (double perovskite).", "Measured on Sr2FeMoO6 (I4/mmm): volume 12.28 Å³/atom (diffraction)."], "structure": {"cell": {"a": 5.557, "c": 7.935}, "sites": [["Sr", "4d", 0, 0.5, 0.25], ["Fe", "2a", 0, 0, 0], ["Mo", "2b", 0, 0, 0.5], ["O", "4e", 0, 0, 0.2554], ["O", "8h", 0.2254, 0.2851, 0]], "relaxed_in": "r²SCAN", "before_relaxation": {"source": "a calculated one from the Materials Project", "space_group": "I4/m", "cell": {"a": 5.689, "c": 7.917}, "sites": [["Sr", "4d", 0, 0.5, 0.25], ["Fe", "2a", 0, 0, 0], ["Mo", "2b", 0, 0, 0.5], ["O", "4e", 0, 0, 0.2565], ["O", "8h", 0.2229, 0.2754, 0]]}}, "notes_on_the_results": {"notes": ["In r²SCAN+U the crystal comes out antiferromagnetic instead.", "Through its 12 O, Sr shares faces with 6 Sr, 4 Fe and 4 Mo, and corners with 12 Sr. Through its 6 O, Fe shares faces with 8 Sr, and corners with 6 Mo. Through its 6 O, Mo shares faces with 8 Sr, and corners with 6 Fe.", "The formation energy is relative to fcc Sr (ferromagnetic in r²SCAN, unlike the real metal; the moments lower that metal by about 8 meV per Sr atom), ferromagnetic bcc Fe, bcc Mo and O₂ molecules.", "Another structure of this formula, one from our own calculations in space group P2_1/c, is level with the crystal, and has nearly the same volume.", "The Fe ions lie on a symmetry axis and, by a rough count from the net moment, may have their d level partly filled. Uniform strains that split it led to no clearly lower state, but no run started from a Jahn–Teller distortion that alternates from ion to ion. So r²SCAN could have missed a gap that needs such a distortion, or an order of the orbitals or charges.", "Its electrons could fill whole bands, but these overlap the next by at least 1.20 eV."]}, "run_times": {"relaxation_and_ground_state": ["The learned potential PET-OMat, first guess at the structure, which DFT may not use (10 atoms): 7 s on 4 vCPUs (AMD EPYC).", "r²SCAN single point (10 atoms, 4×4×4 k-mesh, spin-polarised): 12 s on 4 vCPUs (AMD EPYC).", "r²SCAN relaxation, 6 runs (spin-polarised): from 13 s (10 atoms, 7×7×7 k-mesh, 6 steps) to 4.8 min (40 atoms, 256 k-points, 5 steps) on 16 vCPUs (AMD EPYC), summing to 11 min.", "r²SCAN single point, 5 runs (10 atoms, light settings): from 6 s (6×6×6 k-mesh) to 12 s (144 k-points, spin-polarised) on 4 vCPUs (AMD EPYC), summing to 49 s.", "r²SCAN single point, 9 runs (spin-polarised): from 6 s (20 atoms, 108 k-points, light settings) to 3.0 min (40 atoms, 256 k-points) on 16 vCPUs, summing to 6.2 min.", "r²SCAN single point with band energies, 2 runs (10 atoms, 1,024 k-points, spin-polarised): 13 s (bands at 12 k-points) and 22 s (bands at 242 k-points) on 16 vCPUs (AMD EPYC).", "Together these used 4.9 vCPU-hours."]}}